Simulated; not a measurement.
{"formula": "Ni2TaAl", "space_group": "Fm-3m", "property": "relaxed structure and ground state", "method": {"name": "r²SCAN+rVV10", "program": "dft", "spin_orbit_shift_from": {"band gap": "r²SCAN+rVV10+SOC", "formation energy": "r²SCAN+rVV10+SOC"}, "in_general": "The crystal is relaxed with density functional theory in a plane-wave PAW code, using r²SCAN+rVV10, with spin. That is r²SCAN, a meta-GGA functional, with the nonlocal rVV10 term for dispersion forces. DFT starts from a learned potential's guess (PET-MAD or PET-OMat) where that lies near the starting structure, and from the starting structure too where the guess goes far. A few collinear magnetic orders are tried wherever a moment survives, and the relaxation keeps the starting symmetry unless such an order lowers it. All this is at 0 K, for perfectly ordered crystals, without zero-point energy, spin–orbit coupling or a Hubbard U."}, "structure": {"cell": {"a": 5.92}, "sites": [["Ni", "8c", 0.25, 0.25, 0.25], ["Ta", "4a", 0, 0, 0], ["Al", "4b", 0.5, 0.5, 0.5]], "relaxed_in": "r²SCAN+rVV10", "starting_structure": "a calculated one from the Materials Project", "before_relaxation": {"space_group": "Fm-3m", "cell": {"a": 5.935}, "sites": [["Ni", "8c", 0.25, 0.25, 0.25], ["Ta", "4a", 0, 0, 0], ["Al", "4b", 0.5, 0.5, 0.5]]}}, "values": {"volume_Å3_per_atom": 12.97, "density_g_per_cm3": 10.41, "formation_energy_eV_per_atom": -0.469, "cohesive_energy_eV_per_atom": 5.95, "band_gap_eV": 0.0, "formation_energy_with_spin_orbit_eV_per_atom": -0.469, "band_gap_with_spin_orbit_eV": 0.0, "magnetic_order": "none"}, "notes_on_the_results": {"notes": ["Relaxed Ni₂TaAl: space group Fm-3m, 4 atoms in the primitive cell, 12.97 Å³ per atom, 10.41 g/cm³", "Neighbours: Ni has 4 Ta at 2.56 Å, 4 Al at 2.56 Å and 6 Ni at 2.96 Å. Ta has 8 Ni at 2.56 Å and 6 Al at 2.96 Å. Al has 8 Ni at 2.56 Å and 6 Ta at 2.96 Å.", "Formation energy: −0.469 eV per atom, from ferromagnetic fcc Ni (space group Fm-3m), bcc Ta (space group Im-3m) and fcc Al (space group Fm-3m).", "Cohesive energy: 5.95 eV per atom, from free atoms. The elements' own are Ni 4.91, Ta 8.34, Al 3.74. The calculated values leave out spin–orbit coupling, which lowers the cohesive energy of this crystal by 0.16 eV per atom, to 5.79. That estimate combines the change in its formation energy with those in the elements' own cohesive energies.", "Magnetism: no moments. No lower state came from starting with parallel or opposed spins.", "Band gap (r²SCAN+rVV10): none, so it is a metal. The density of states at the Fermi level, averaged over about 0.1 eV, is 0.51 per eV per atom.", "In r²SCAN+rVV10 it is a metal with spin–orbit coupling and without it. The coupling raises the density of states at the Fermi level by 0.02 per eV per atom, to 0.53.", "In r²SCAN+rVV10 the coupling hardly changes the formation energy."]}, "run_times": {"this_calculation": ["r²SCAN+rVV10 single point, 11 runs: from 3 s (4 atoms, 9×9×9 k-mesh, spin-polarised, light settings) to 23 s (8 atoms, 432 k-points, spin-polarised, light settings) on 4 vCPUs, summing to 84 s.", "r²SCAN+rVV10 relaxation (4 atoms, 9×9×9 k-mesh, 5 steps): 5 s on 4 vCPUs (AMD EPYC).", "r²SCAN+rVV10 relaxation (4 atoms, 16×16×16 k-mesh, 5 steps): 5 s on 16 vCPUs (AMD EPYC).", "r²SCAN+rVV10 single point with band energies (4 atoms, 1,024 k-points, bands at 145 k-points): 14 s on 4 vCPUs (Intel Xeon).", "r²SCAN+rVV10 single point with density of states (4 atoms, 14×14×14 k-mesh): 4 s on 4 vCPUs (AMD EPYC).", "r²SCAN+rVV10+SOC single point with density of states (4 atoms, 14×14×14 k-mesh): 5 s on 16 vCPUs (AMD EPYC).", "Together these used 9.8 vCPU-minutes."]}}